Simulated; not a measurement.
{"formula": "TiVNi", "space_group": "P4/nmm", "property": "orbital make-up of the electronic states", "method": {"name": "r²SCAN, with Löwdin's projections of the states", "program": "our DFT code", "known_error": "In our tests on 61 crystals, our DFT code and VASP agreed within 0.05 eV on a centre and 1 point on a share nine times in ten, but another choice of orbitals often changes a share by 10 to 60% of itself, and typically moves a centre by 0.1 eV, or by 0.3 for an early metal's d and 0.7 for a metal's p."}, "notes": ["Our DFT code projects the states on free atoms' orbitals, made orthogonal by Löwdin's method, and our own script averages over energy, so counts and shares are approximate.", "A shell's centre is the mean energy of the middle 80% of its filled states, over all its element's atoms, and its marks are the means around their 10% and 90% points. Its count includes its share of the bonds, so a formally empty shell has one too.", "Energies are from the Fermi level, and states are counted down to −12 eV, or −17 for Ti 3d and V 3d. A shell may have gaps between its marks, so its centre is a mean and needn't be a level. Weight in a distant band can pull a mark far out, and the centre too.", "Densities of states are of both spins, and are converged to about 5%, except beside narrow peaks and in dips. Those at the Fermi level are averaged over about 0.1 eV, so beside a steep edge they take in its tail.", "The rest of the states lies in shells that aren't named, such as most elements' outer s, or in no orbital, as between the atoms. Most metals' empty p shells aren't projected on, so their neighbours' counts and shares take in part of that weight."], "caution": "The crystal's structure or ground state is in some doubt; see the notes after the results.", "values": {"filled_shells": {"Ti 3d": {"electrons_per_atom": 3.0, "centre_eV": -1.83, "lower_mark_eV": -3.6, "upper_mark_eV": -0.3}, "V 3d": {"electrons_per_atom": 4.0, "centre_eV": -1.42, "lower_mark_eV": -2.9, "upper_mark_eV": -0.4}, "Ni 3d": {"electrons_per_atom": 8.8, "centre_eV": -2.04, "lower_mark_eV": -3.3, "upper_mark_eV": -0.9}}, "states_at_the_fermi_level_per_eV_per_atom": 0.83, "mean_states_per_eV_per_atom_in_ranges_from_the_fermi_level": {"−1.5 to 0 eV": 1.58, "−0.3 to 0 eV": 0.9, "0 to 0.3 eV": 0.81, "0 to 1.5 eV": 0.78}, "shares_at_the_fermi_level_percent": {"V 3d": 39, "Ti 3d": 30, "Ni 3d": 14, "the rest": 17}, "states_at_the_fermi_level_per_eV_per_atom_of_its_element": {"Ti 3d": 0.74, "V 3d": 0.98, "Ni 3d": 0.36}}, "structure": {"origin_choice": 2, "cell": {"a": 3.092, "c": 8.417}, "sites": [["Ti", "2c", 0.25, 0.25, 0.227], ["V", "2c", 0.25, 0.25, 0.5708], ["Ni", "2c", 0.25, 0.25, 0.9162]], "relaxed_in": "r²SCAN", "starting_structure": "a calculated one from the Alexandria database"}, "ground_state": {"method": "r²SCAN", "program": "our DFT code", "energy_above_hull_meV_per_atom": 57, "magnetic_order": "antiferromagnetic"}, "notes_on_the_results": {"notes": ["Within 1.5 eV of the Fermi level the density of states, per eV and atom and averaged over about 0.1 eV, is highest (2.32) at −1.35 eV. Within 1.5 eV of the Fermi level it is lowest (0.70) at +1.20 eV.", "The remaining notes are on the crystal's structure and ground state.", "Only some starts reach its moments, and DFT often gives such a metal moments that the real one lacks, so this one's may not be real."]}, "run_times": {"this_property": ["Our DFT code, r²SCAN single point with density of states (12 atoms, 320 k-points, 1,800-point k-mesh for the density of states, spin-polarised): 45 s on 16 vCPUs (AMD EPYC)."]}}